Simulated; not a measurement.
{"formula": "WB2", "space_group": "P6_3/mmc", "property": "relaxed structure and ground state", "method": {"name": "r²SCANh", "program": "dft", "in_general": "The crystal is relaxed with density functional theory in a plane-wave PAW code, using r²SCANh, a hybrid of r²SCAN with a tenth of exact exchange, with spin. DFT starts from a learned potential's guess (PET-MAD or PET-OMat) where that lies near the starting structure, and from the starting structure too where the guess goes far. A few collinear magnetic orders are tried wherever a moment survives, and the relaxation keeps the starting symmetry unless such an order lowers it. All this is at 0 K, for perfectly ordered crystals, without zero-point energy, spin–orbit coupling, a Hubbard U or long-range dispersion forces. Here r²SCAN relaxes each crystal first and searches its magnetic orders. r²SCANh then relaxes it again on a coarser k-mesh, and its energy is corrected to the usual mesh by the change that r²SCAN shows between the two. That leaves an error of about 2 meV per atom in an insulator, and up to 20 in a metal. Where both functionals give a crystal no moments and a gap of over 0.15 eV, and r²SCAN shows that the coarser mesh displaces its structure, that is corrected in the same way.", "caveats": ["This compound was long called W₂B₅, but is now known to be W₂B₄."]}, "notes": ["r²SCANh began from r²SCAN's result, and ran on a coarser k-mesh. Its energy is corrected to the usual mesh by the change that r²SCAN shows between the two, which in a metal leaves it uncertain by 5 to 20 meV per atom."], "values": {"volume_Å3_per_atom": 9.08, "density_g_per_cm3": 12.53, "formation_energy_eV_per_atom": -0.332, "band_gap_eV": 0.0, "magnetic_order": "none"}, "structure": {"cell": {"a": 3.01, "c": 13.886}, "sites": [["W", "4f", "1/3", "2/3", 0.6362], ["B", "2b", 0, 0, 0.25], ["B", "2c", "1/3", "2/3", 0.25], ["B", "4f", "1/3", "2/3", 0.0237]], "relaxed_in": "r²SCANh", "starting_structure": "a calculated one from the Materials Project", "before_relaxation": {"space_group": "P6_3/mmc", "cell": {"a": 3.015, "c": 13.957}, "sites": [["W", "4f", "1/3", "2/3", 0.6356], ["B", "2b", 0, 0, 0.25], ["B", "2c", "1/3", "2/3", 0.25], ["B", "4f", "1/3", "2/3", 0.0233]]}}, "measured": ["Measured at an unlisted temperature: a = 2.983 Å and c = 13.879 Å (Arkiv foer Kemi 30, 115, 1969; COD 1510852). The relaxed volume is 1.9% larger. In the measured cell, the relaxed fractional coordinates put every atom within 0.02 Å of its measured place."], "notes_on_the_results": {"notes": ["Relaxed WB₂: space group P6_3/mmc, 12 atoms in the primitive cell, 9.08 Å³ per atom, 12.53 g/cm³", "Neighbours: W has 10 B (1 at 2.22, 3 at 2.34 and 6 at 2.35 Å) and 7 W (6 at 3.01 and 1 at 3.16 Å). B1 has 3 B at 1.74 Å and 6 W at 2.35 Å. B2 has 3 B at 1.74 Å and 6 W at 2.35 Å. B3 has 3 B at 1.86 Å and 4 W (1 at 2.22 and 3 at 2.34 Å).", "Formation energy: −0.332 eV per atom, from bcc W (space group Im-3m) and α-rhombohedral B (space group R-3m).", "Magnetism: no moments. No lower state with moments came from a search in r²SCAN, or from a start with high spins in r²SCANh.", "r²SCAN had relaxed the crystal to 9.13 Å³ per atom.", "Band gap (r²SCANh): none, so it is a metal."]}, "run_times": {"this_calculation": ["The learned potential PET-MAD, first guess at the structure, which DFT may not use (12 atoms): 14 s on 4 vCPUs (Intel Xeon).", "r²SCAN single point, 7 runs (12 atoms): from 3 s (128 k-points) to 7 s (1,024 k-points) on 4 vCPUs (AMD EPYC), summing to 37 s.", "r²SCAN relaxation, 2 runs (12 atoms): 5 s (1,024 k-points, 5 steps) and 10 s (432 k-points, 6 steps) on 16 vCPUs.", "r²SCANh single point, 3 runs (12 atoms, 128 k-points): from 35 s to 72 s (spin-polarised) on 16 vCPUs (Intel Xeon), summing to 2.8 min.", "r²SCANh relaxation (12 atoms, 128 k-points, 5 steps): 86 s on 16 vCPUs (AMD EPYC).", "Together these used 75 vCPU-minutes."]}}